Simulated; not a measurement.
{"formula": "MgCO3", "space_group": "R-3c", "property": "the electronic and static permittivities, Born charges and optical vibrations at Γ", "method": {"name": "the dielectric response, starting from the crystal as relaxed in PBE+D3", "program": "our DFT code", "run_in": "PBE+D3", "as_run": ["Our DFT code calculated the response to a field and the vibrations at Γ by perturbation theory in PBE+D3, for the relaxed crystal."], "by_quantity": ["birefringence: PBE+D3, of the electrons alone, at long wavelengths; in size", "refractive index: PBE+D3, of the electrons alone, at long wavelengths"], "in_general": "Perturbation theory gives the electronic permittivity and, except in most magnets, the Born charges. Where it can't take the ground state's functional, another stands in. Harmonic vibrations give the ions' part. Against measurements, r²SCAN's electronic permittivity was typically 5% off (HSE06's 2%), at worst 31% high or 66% low, and the top frequency 3%. Across 120 crystals, r²SCAN's static permittivity was typically 4% off below 20, and 21% above. Our DFT code gives the electrons' response and force constants. A repeat uses VASP. Our own scripts take slopes where runs give only forces or Berry phases, impose symmetry and sum rules, find the modes, and apply Gonze and Lee's formulas."}, "notes": ["Our DFT code calculated the response to a field and the vibrations at Γ by perturbation theory in PBE+D3, for the relaxed crystal."], "values": {"electronic_permittivity": 2.78, "static_permittivity": 7.0, "refractive_index": 1.667, "birefringence": 0.194, "lowest_optical_vibration_at_Γ_in_cm⁻¹": 209, "highest_vibration_at_Γ_without_the_longitudinal_shift_in_cm⁻¹": 1424, "highest_vibration_at_Γ_with_the_longitudinal_shift_in_cm⁻¹": 1565}, "structure": {"cell": {"a": 4.662, "c": 15.022}, "sites": [["Mg", "6b", 0, 0, 0], ["C", "6a", 0, 0, 0.25], ["O", "18e", 0.2771, 0, 0.25]], "relaxed_in": "PBE+D3", "starting_structure": "a measured one from the Crystallography Open Database"}, "notes_on_the_results": {"notes": ["Electronic permittivity ε∞, with the ions held: 2.99 in the plane of a and b and 2.36 along c, with a mean of 2.78. Well below the gap and above the vibrations, the mean gives a refractive index of 1.667, and the birefringence is 0.194, with the lower index for a field along c.", "Born charges in e, as means over directions: Mg +2.25, C +2.18 (principal values +0.46, +3.04 and +3.04), O −1.48 (principal values −2.41, −1.22 and −0.81).", "Static permittivity, with the ions free and the cell held: 7.53 in the plane of a and b and 5.80 along c, with a mean of 6.96. Of the 4.18 that the ions add to the mean, 1.68 comes from the vibration at 354 cm⁻¹ (kinetic energy 57% Mg and 39% O), 0.74 from that at 225 cm⁻¹ (64% O and 35% Mg) and 0.59 from that at 222 cm⁻¹ (82% O and 17% Mg). The polar vibrations' mean frequency, weighted by what each adds and taken over inverse squares, is 300 cm⁻¹.", "Optical vibrations at Γ, without the longitudinal shift, run from 209 to 1424 cm⁻¹, and number 27. The lowest one's kinetic energy is 82% O and 18% C, and the highest one's 75% C and 25% O. With the field that a long polar wave brings, the highest frequency in any direction is 1565 cm⁻¹."]}, "run_times": {"this_calculation": ["Our DFT code, PBE+D3 DFPT Γ-point phonons, permittivity and Born charges with their ground state (10 atoms, 108 k-points): 52 s on 4 vCPUs (Intel Xeon)."]}}